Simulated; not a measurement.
{"formula": "YCu4Co3O12", "space_group": "Im-3", "property": "refractive index and optical absorption", "method": {"name": "r²SCAN+U by independent particles, moved to HSE06's gap, without excitons, local fields, phonons or spin–orbit coupling", "program": "dft", "known_error": "We have no test on magnets, and in our tests on 54 other crystals with direct gaps over 1.2 eV, it missed the refractive index measured below the gap by 3% on average."}, "notes": ["HSE06 can hold up moments and open a false gap in a compound that is really a metal, as many with one d electron or a mixed valence are.", "The onsets share the error of HSE06's gap. In our tests on 44 magnetic insulators of 3d metals, HSE06 missed the measured gap, mostly an edge of absorption, by 0.7 eV on average, and was usually too wide.", "The remaining notes are on the crystal's structure and ground state.", "r²SCAN binds monovalent Cu in oxides too weakly against divalent Cu and the metal, by about 0.1 eV for each Cu atom in our test against measurement. So it makes Cu₂O unstable against CuO and Cu, though the real one is stable.", "r²SCAN+U can choose the wrong magnetic order, or give one to a crystal that really has none."], "caution": "Some of these results are doubtful; see the notes after them.", "structure": {"cell": {"a": 7.244}, "sites": [["Y", "2a", 0, 0, 0], ["Cu", "8c", 0.25, 0.25, 0.25], ["Co", "6b", 0, 0.5, 0.5], ["O", "24g", 0, 0.1719, 0.3088]], "relaxed_in": "r²SCAN+U (U = 2.3 eV on Co)", "starting_structure": "a calculated one from the Alexandria database"}, "values": {"refractive_index_at_long_wavelengths": 3.38, "electronic_permittivity": 11.4, "refractive_index_at_589_nm": 4.82, "abbe_number": null, "onset_of_direct_absorption_at_1_per_μm_eV": 2.2, "onset_above_band_gap_eV": 0.2, "onset_of_direct_absorption_at_10_per_μm_eV": 2.23, "direct_absorption_at_589_nm_per_μm": 0, "efficiency_of_an_ideal_solar_cell_0.5_μm_thick_by_direct_absorption_percent": 16.5}, "ground_state": {"method": "r²SCAN+U", "program": "dft", "energy_above_hull_meV_per_atom": 86, "magnetic_order": "antiferromagnetic"}, "notes_on_the_results": {"notes": ["Every transition is moved up by 1.44 eV, which makes the least direct gap 2.20 eV, as in HSE06. The band gap in HSE06 is 1.99 eV, and without phonons nothing is absorbed between the two.", "The transition across r²SCAN+U's least direct gap is weak: its Kane energy 2|p|²/m is 0.39 eV, as a mean over polarisations. Several states lie at each end, and the Kane energy is summed over those at one end. The first transition at that point whose mean Kane energy is 1 eV or more lies 0.37 eV higher. But absorption is strong just above that gap, so the transition across the least direct gap doesn't describe the edge.", "Up to 9 eV, the mean ε₂, smoothed by 0.1 eV, has peaks of 30 at 2.6 eV and 8.5 at 4.8 eV.", "The index rises by 1.0609 from 656 to 486 nm, for an Abbe number of 3.6, which doesn't count, since the crystal absorbs at or near those wavelengths.", "Sunlight (AM1.5G) offers 14.7 mA/cm² above the band gap of 1.99 eV, of which a film 500 nm thick on a mirror, with no reflection at its front, absorbs 10.7 by direct transitions. With only the radiative loss of a perfect absorber with that gap, a film's efficiency would be 16.5%. That is as uncertain as the absorption near the edge.", "The shift exceeds the gap that it corrects, so the strength of the absorption near the edge is uncertain. Where that absorption is strong, the index is uncertain too, even at long wavelengths. In a magnet one shift for all transitions is crude, and those within an ion's own shell, which colour many such crystals, are missing.", "The remaining notes are on the crystal's structure and ground state.", "One compound that might be among its lowest competing phases, Cu₅Co₁₉O₃₂ (structure by analogy, space group R3m, with 56 atoms in its primitive cell), went uncalculated, so the energy above the hull may be too low.", "The crystal has moments on Cu, which has no U, and in our tests on such compounds the gap in r²SCAN+U was typically a third of HSE06's."]}, "run_times": {"this_property": ["HSE06 single point with band energies (40 atoms, 3×3×3 k-mesh, bands at 14 k-points, spin-polarised): 2.8 min on 32 vCPUs (Intel Xeon).", "r²SCAN+U single point with independent-particle optics (40 atoms, 96 k-points, 48-point k-mesh for the optics, 345 bands, k·p interpolation between the k-points, spin-polarised): 5.7 min on 16 vCPUs (Intel Xeon).", "r²SCAN+U single point with independent-particle optics (40 atoms, 96 k-points, 1 k-point for the optics, 88 empty bands, spin-polarised): 4.3 min on 16 vCPUs (Intel Xeon).", "Together these used 4.2 vCPU-hours."]}}